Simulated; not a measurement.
{"formula": "K2SrPuBr6", "space_group": "P2_1/c", "property": "relaxed structure and formation energy", "method": {"name": "r²SCAN+U (U = 1 eV on Pu)", "program": "dft", "known_error": "On 18 oxides and halides of Np and Pu in our tests, each left out of the fit of its elements' energies, it missed measured formation enthalpies by 0.04 eV per atom on average, but, partly against estimated enthalpies, it put some halides 0.05 to 0.27 too low."}, "notes": ["A learned potential took the relaxation's first steps, and DFT finished it. No distortion of lower symmetry was looked for, except any that an order of spins or orbitals brings, so the crystal may be unstable against one.", "The values with spin–orbit coupling rest on a further run, with no atom moved and the spins started along c. All the others leave it out.", "The hull is built from a list of measured and predicted phases of these elements, in the same method. Most of those were relaxed by a learned potential and then loosely by DFT, which in a few left the potential's cell as it was.", "The energies of the metals with a U, and of O₂, F₂ and Cl₂, each have a shift that is fitted to measured formation enthalpies.", "The density takes Pu's mass number as 244.", "A label such as Br1 counts that element's sites, in the structure's order.", "Our list of phases has no other structure of this formula, so none was compared.", "In our tests, r²SCAN+U put plutonium's dihalides, Pu₂Cl₅ and Pu₂Br₅ 40 to 110 meV per atom below mixtures of the metal and the trihalide. That is doubtful, since a study of the phase diagram of Pu and PuCl₃ found no lower chloride (Los Alamos report LADC-5728).", "The moments on plutonium are the spins alone, without the orbital moment, which opposes the spin and is usually as large or larger. The real moments on plutonium, and their order, may be quite different, or they may vanish. With five 5f electrons plutonium's real moment is about 1 μB at most, and with six it is zero, so a larger spin here doesn't mean a larger real moment.", "Plutonium has no stable isotope, so this crystal is radioactive.", "Its two gaps alone don't show whether spin–orbit coupling has inverted the bands.", "The formation energy isn't corrected for spin–orbit coupling.", "In our tests on NpO₂ and PuO₂, the gap in r²SCAN+U was 0.9 to 1.4 eV too narrow (against the measured gaps in McCleskey et al., J. Appl. Phys. 113, 013515, 2013).", "With spin–orbit coupling a gap in r²SCAN+U is usually too narrow, unless the bands are inverted, so it needn't be nearer the real one than the gap without.", "r²SCAN+U can choose the wrong magnetic order, or give one to a crystal that really has none."], "caution": "Some of these results are doubtful; see the notes after them.", "values": {"formation_energy_eV_per_atom": -2.083, "energy_above_hull_meV_per_atom": 7, "band_gap_eV": 0.75, "gap_is_direct": true, "least_direct_gap_eV": 0.75, "density_g_per_cm3": 4.03, "volume_Å3_per_atom": 36.66, "magnetic_order": "ferromagnetic", "kind_of_order_is_decided_in_this_method": false, "net_moment_μB_per_formula_unit": 6.0, "band_gap_with_spin_orbit_eV": 0.36, "dimensions_of_bonding": 3, "is_polar": false, "nearest_neighbours_Å": {"Pu–Br": 3.02, "Sr–Br": 3.03, "K–Br": 3.3}, "neighbours": {"K": "8 Br (6 at 3.30 to 3.53 and 2 at 4.07 to 4.08 Å) [1 more Br at 4.80 Å]", "Sr": "6 Br (2 at 3.03 and 4 at 3.04 Å) [SrBr₆ octahedron]", "Pu": "6 Br (2 at 3.02 and 4 at 3.03 Å) [PuBr₆ octahedron]", "Br1": "1 Pu at 3.03 Å, 1 Sr at 3.04 Å and 2 K at 3.30 and 3.31 Å", "Br2": "1 Pu at 3.02 Å, 1 Sr at 3.04 Å and 3 K (1 at 3.32, 1 at 3.53 and 1 at 4.08 Å)", "Br3": "1 Sr at 3.03 Å, 1 Pu at 3.03 Å and 3 K (1 at 3.33, 1 at 3.53 and 1 at 4.07 Å)"}, "lowest_mixture_of_other_formulas": [{"formula": "KSr2Br5", "space_group": "P2_1/c", "share_of_atoms": 0.4, "formation_energy_eV_per_atom": -2.329, "structure_is_from": "the Materials Project"}, {"formula": "KBr", "space_group": "Fm-3m", "share_of_atoms": 0.3, "formation_energy_eV_per_atom": -1.988, "structure_is_from": "the Materials Project"}, {"formula": "PuBr2", "space_group": "P-3m1", "share_of_atoms": 0.3, "formation_energy_eV_per_atom": -1.874, "structure_is_from": "Alexandria"}], "energy_above_that_mixture_meV_per_atom": 7}, "structure": {"cell": {"a": 7.771, "b": 8.347, "c": 13.719, "beta": 124.52}, "sites": [["K", "4e", 0.2828, 0.0847, 0.75], ["Sr", "2a", 0, 0, 0], ["Pu", "2d", 0.5, 0, 0.5], ["Br", "4e", 0.117, 0.0506, 0.2505], ["Br", "4e", 0.2539, 0.6928, 0.0682], ["Br", "4e", 0.382, 0.1938, 0.0674]], "relaxed_in": "r²SCAN+U (U = 1 eV on Pu)", "before_relaxation": {"source": "a calculated one from the Alexandria database", "space_group": "P2_1/c", "cell": {"a": 7.865, "b": 8.37, "c": 13.835, "beta": 124.51}, "sites": [["K", "4e", 0.2789, 0.0791, 0.7499], ["Sr", "2a", 0, 0, 0], ["Pu", "2d", 0.5, 0, 0.5], ["Br", "4e", 0.1255, 0.0474, 0.2523], ["Br", "4e", 0.2576, 0.6947, 0.0654], ["Br", "4e", 0.378, 0.198, 0.0657]]}}, "notes_on_the_results": {"notes": ["Through its 6 Br, Sr shares corners with 6 Pu. Through its 6 Br, Pu shares corners with 6 Sr. That count leaves out K.", "The formation energy is relative to bcc K, fcc Sr (ferromagnetic in r²SCAN, unlike the real metal; the moments lower that metal by about 8 meV per Sr atom), Pu's fitted energy and solid Br₂.", "The magnetic order is undecided, since the lowest states are too close to rank with confidence. The spins lie 7.8 Å or more apart and hardly couple, so they would be paramagnetic at all but the lowest temperatures.", "The gap depends on the order: in r²SCAN+U and on the same k-points, another state, with opposed spins and no net moment, has a gap that is 0.08 eV wider.", "Occupations of the f shells' natural orbitals, out of 1 for each spin, with U = 1 eV on Pu: Pu, majority 1.00 × 4, 0.99 × 2, 0.02 and minority 0.02, 0.01 × 5, 0.00. These 5f orbitals are found without spin–orbit coupling, which would mix them, so the real states are combinations of them.", "The electrons with a U may settle in several states, and this is the lowest that a search found in this cell.", "The band gap is direct, at Γ. Both edges of the gap belong to the majority spin. The valence bands are as high at the zone-boundary point k = (0.5, 0.5, −0.5), to within 0.01 eV. Here k is in the reciprocal axes of the conventional cell."]}, "run_times": {"relaxation_and_ground_state": ["The learned potential PET-OMat, first guess at the structure, which DFT may not use (20 atoms): 13 s on 4 vCPUs (AMD EPYC).", "r²SCAN+U single point, 11 runs (spin-polarised): from 33 s (20 atoms, 24 k-points, light settings) to 7.8 min (20 atoms, 18 k-points) on 16 vCPUs, summing to 17 min.", "r²SCAN+U single point, 2 runs (20 atoms, 8 k-points, spin-polarised, light settings): 57 to 61 s each on 4 vCPUs (Intel Xeon).", "r²SCAN+U search for the lowest filling of the orbitals, 2 runs (20 atoms, 4 k-points, spin-polarised, light settings): 76 s to 7.4 min each on 4 vCPUs (Intel Xeon).", "r²SCAN+U relaxation, 5 runs (spin-polarised): from 4.1 min (20 atoms, 60 k-points, 2 steps) to 29 min (40 atoms, 36 k-points, 2 steps) on 16 vCPUs (Intel Xeon), summing to 53 min.", "r²SCAN+U single point with band energies, 3 runs (20 atoms, spin-polarised): from 56 s (24 k-points, bands at 13 k-points) to 3.4 min (72 k-points, bands at 74 k-points) on 16 vCPUs (Intel Xeon), summing to 6.1 min.", "r²SCAN+U+SOC single point with band energies, 2 runs (20 atoms, 24 k-points): 33 min (bands at 13 k-points) and 77 min (with a search for the band edges over many further k-points) on 16 vCPUs (Intel Xeon).", "Together these used 50 vCPU-hours."]}}